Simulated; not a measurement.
{"formula": "Ba(IO3)2", "space_group": "C2/c", "property": "band gap", "method": {"name": "HSE06, without phonons or spin–orbit coupling, but for the values that name the coupling", "program": "dft"}, "notes": ["HSE06's band edges were sought on its k-mesh, at points where the ground state's bands lie at or near their edges, and where its own levels pointed to a narrower gap. So a place that symmetry doesn't fix is usually taken from those bands, and is only rough.", "The change that spin–orbit coupling makes to the gap is from HSE06 made self-consistent with it.", "Coordinates of k are in the reciprocal axes of the conventional cell."], "values": {"band_gap_eV": 5.03, "gap_type": "indirect", "valence_top_at": "near k = (0.33, 0.03, −0.02)", "conduction_bottom_at": "zone-boundary point k = (0.5, 0.5, 0)", "least_direct_gap_eV": 5.12, "least_direct_gap_at": "near k = (0.51, 0.35, −0.01)", "band_gap_with_spin_orbit_eV": 4.98, "least_direct_gap_with_spin_orbit_eV": 5.07}, "structure": {"cell": {"a": 12.508, "b": 8.077, "c": 8.496, "beta": 128.44}, "sites": [["Ba", "4e", 0, 0.1386, 0.25], ["I", "8f", 0.1822, 0.4703, 0.6934], ["O", "8f", 0.0834, 0.3416, 0.0783], ["O", "8f", 0.1465, 0.055, 0.6506], ["O", "8f", 0.1842, 0.3991, 0.4926]], "relaxed_in": "r²SCAN", "starting_structure": "a calculated one from the Materials Project"}, "ground_state": {"method": "r²SCAN", "program": "dft", "energy_above_hull_meV_per_atom": 0, "band_gap_eV": 4.13, "band_gap_with_spin_orbit_eV": 4.09, "magnetic_order": "none"}, "notes_on_the_results": {"on_the_method": {"known_error": "In our tests on crystals other than halides to which it gave 4 to 6 eV, HSE06 missed 14 measured band gaps by 0.4 eV on average, nearly always too narrow, and 28 edges of absorption by as much, either way."}}, "run_times": {"this_property": ["HSE06 single point with band energies, 2 runs (18 atoms, 16 k-points): 23 s (bands at 2 k-points) and 29 s (bands at 5 k-points) on 16 vCPUs (AMD EPYC).", "HSE06+SOC single point with band energies (18 atoms, 16 k-points, bands at 2 k-points): 82 s on 32 vCPUs (AMD EPYC).", "Together these used 58 vCPU-minutes."]}}